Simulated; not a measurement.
{"what": "Modifying a surface, as before an etch: O replaced by S, on a rearranged form of bare monoclinic ZrO₂(001)", "coverage": "1 exchange in the cell, which is 0.9 per nm², or 1/4 for each (1×1) cell of the unreconstructed face", "series": "The coverage changes, through 1, 3, 6, 9 and 12 in the cell.", "method": "Plane-wave PAW DFT in our DFT code, with a smooth cutoff centred on 570 eV, a Γ-centred 2×2 mesh, a dipole correction, and Gaussian smearing of 0.02 eV, extrapolated to zero. Slabs and gases were relaxed in r²SCAN+rVV10. RPBE, rev-vdW-DF2 and HSE06 are single points on the r²SCAN+rVV10 structures and lattice, and of those only rev-vdW-DF2 has dispersion. The cell keeps the untreated lattice, so a modified layer can be strained. Energies have no zero-point, thermal or spin–orbit terms, and none is a barrier. Each slab's energy had a search for lower electronic states, spin-polarised ones included (a lighter one in HSE06). Each gas is the lowest of a few shapes, in each functional's own lowest spin, which needn't be the measured ground state.", "starting_surface": "Zr₃₂O₆₄, over 107.3 Å². The slab was cut from the bulk crystal, with 4 trilayers, of which the lowest is held. Its back is bare and relaxed. All that, and any count in its name, describes the surface as it was first made. A further search with nothing added, on learned potentials and then in DFT, found a rearranged form, which is the start here. Its energy against the first, in eV a cell, is -0.31 in r²SCAN+rVV10, -0.10 in RPBE and -0.19 in rev-vdW-DF2. Back bonds broken: 2 Zr–O. New ones: 2 Zr–O. A real surface needn't have this form.", "search": "Basin hopping with short anneals, on the learned potentials PET-MAD-XS and PET-MAD-S (1.6), which have no spin, tried 5,356 structures, with the added atoms on the surface, in its bonds and beneath it. The lowest from a search that began on the surface as it was first made was a start and a candidate too. The lowest structures on like materials were also tried here, first on a learned potential. The surface's own atoms could move, but none was added or lost beyond the exchange, which fixes only the net composition. A structure didn't count if a molecule had come off, if two like added atoms had bonded, if one lay among the held atoms, or if it stood over 6 Å above the starting top. DFT calculated 12 of them and relaxed 7, with PET-MAD-S choosing the optimiser's steps. The lowest in this cell needn't be the real surface's form, nor one that it can reach.", "known_errors": "This surface's values haven't been checked against measurements. On elemental metals, r²SCAN+rVV10 overbound 14 measured adatoms by a mean 12% of their bonds (0.41 eV), and RPBE erred by 5%. Against nine measured enthalpies of reactions among main-group gases, the bare electronic energies were off by a mean 2% (0.16 eV) in r²SCAN+rVV10, 8% in RPBE, 5% in rev-vdW-DF2 and 2% in HSE06. Against four of tungsten's fluorides, which also lack spin–orbit coupling, r²SCAN+rVV10 overbound by a mean 7% (0.9 eV). Removal energies haven't been checked against measurements, and aren't etch rates. They can jump by several eV between coverages, with how well the hole heals. Of about 1,600 whose remaining atoms another calculation also reached, a fifth were over 10% lower with the rest in its lowest known form. RPBE's removal energies can be far below the others'. In one test each on Si, TiN and HfO₂, relaxing the slabs in RPBE at its own volume raised them by 1, 5 and 19% (up to 0.65 eV), which closed under a fifth of that difference. A second search, twice as hard and from another seed, ended over 0.05 eV a cell above or below the first in 3 of 78 plain overlayers, and in 33 of 76 rebuilt layers. Those 33 differed by a median 3% of the mean reaction energy (0.04 eV), and four by over 10%. On the same structures and one k-point, VASP differed from our DFT code by a mean 0.7% in both 173 reaction energies (0.01 eV) and 100 removal energies (0.03 eV).", "lowest_structure_in_r²SCAN+rVV10": "The added atoms lie on the surface, and break none of its back bonds.", "reaction_energies_eV (negative is downhill)": [{"reaction": "O(surface) + H₂S(g) → S(surface) + H₂O(g)", "mean_from_the_starting_surface": {"r²SCAN+rVV10": -0.37, "RPBE": -0.08, "rev-vdW-DF2": -0.26, "HSE06": -0.25}, "methods_on_its_sign": "they agree"}, {"reaction": "O(surface) + 1/2 S₂(g) → S(surface) + 1/2 O₂(g)", "mean_from_the_starting_surface": {"r²SCAN+rVV10": 1.3, "RPBE": 1.52, "rev-vdW-DF2": 1.4, "HSE06": 1.42}, "methods_on_its_sign": "they agree"}], "the_modified_layer": {"about": "All in r²SCAN+rVV10, as means over each group. For the surface's own atoms, two numbers are the values before and after the modification. Bonds are judged by distance. A back bond joins two of the starting surface's atoms, other than H and terminal groups, and counts as broken once it's 25% longer or another atom has gone into it. ICOHP (more negative for a stronger covalent bond, and not a bond energy) and the bond order ICOBI come from our DFT code's own, still provisional projection, and compare only between bonds of the same elements. Bader's charges are left out where their basins are in doubt. Löwdin's depend on the projection, and show only trends.", "added_atoms": [{"atoms": "1 S, bonded to 3 Zr", "height_over_those_Å": 1.06, "Bader_charge_e": -1.24, "Löwdin_charge_e": -0.66, "S–Zr": {"length_Å": 2.729, "range_Å": [2.48, 2.9], "ICOHP_eV": -3.14, "ICOBI": 0.6}}], "lowest_and_highest_added_atom_over_the_starting_top_Å": [0.03, 0.03], "mean_distance_to_the_nearest_like_added_atom_Å": {"S": 10.26}, "the_surface's_atoms": [{"atoms": "3 Zr, bonded to 1 S of the added atoms", "rise_Å": 0.02, "Bader_charge_e": [2.62, 2.57], "change_of_Löwdin_charge_e": -0.08, "back_bonds_an_atom": {"before": 5.3, "kept": 4.7, "lost_in_the_exchange": 0.7}, "kept_back_bonds": {"to": "O", "length_Å": [2.104, 2.097], "ICOHP_eV": [-4.66, -4.77], "ICOBI": [0.64, 0.661]}}], "broken_back_bonds_in_the_cell": 0}, "levels_eV": {"about": "The edges are the highest filled and lowest empty levels on the mesh, from the vacuum over the top face. The whole slab's are often states of its untreated back, so the upper half's take only levels with a third or more of their weight above about the starting slab's middle, and can jump by 1 eV or more as a level crosses that share. They are a thin slab's, which may be surface states, and aren't the bulk's ionisation energy or electron affinity.", "edges": {"r²SCAN+rVV10": {"before": {"whole_slab": [-7.68, -3.7], "upper_half": [-8.02, -3.51]}, "after": {"whole_slab": [-7.09, -3.81], "upper_half": [-7.09, -3.7]}}, "HSE06": {"before": {"whole_slab": [-8.43, -3.37], "upper_half": [-8.76, -3.16]}, "after": {"whole_slab": [-7.56, -3.47], "upper_half": [-7.56, -3.35]}}}, "rise_of_the_vacuum_level_over_the_held_atoms'_potential": {"r²SCAN+rVV10": 0.11, "RPBE": 0.12, "rev-vdW-DF2": 0.1, "HSE06": 0.1}}, "other_structures": {"others_that_r²SCAN+rVV10_relaxed_to_within_0.01_to_0.2_eV_a_cell": 1, "some_with_other_sites_or_bonds (which needn't be the next lowest)": [{"r²SCAN+rVV10_energy_above_this_one_eV_a_cell": 0.11, "added_atoms": "1 S bonded to 2 Zr. Broken bonds of the surface's own: 1. New ones: 1."}]}, "structure": {"about": "Relaxed in r²SCAN+rVV10, in Cartesian Å, and without its 56 deepest atoms.", "cell": [[10.255, 0.0, 0.0], [0.0, 10.464, 0.0], [0.0, 0.0, 29.0]], "added": ["S 6.16 4.49 12.10"], "others": ["O 7.78 7.19 12.07", "O 2.75 7.03 12.05", "O 2.93 1.30 11.96", "O 8.04 1.30 11.95", "O 2.26 4.27 11.93", "O 5.49 9.51 11.89", "O 0.43 9.41 11.79", "Zr 3.69 5.50 11.22", "Zr 8.59 5.73 11.12", "Zr 9.32 0.17 10.99", "Zr 4.12 0.15 10.97", "Zr 1.52 8.04 10.88", "Zr 6.55 8.22 10.88", "Zr 2.06 2.69 10.79", "Zr 7.03 2.59 10.78", "O 10.22 6.72 10.47", "O 0.28 1.65 10.42", "O 5.11 6.91 10.38", "O 5.40 1.52 10.26", "O 8.52 3.92 10.00", "O 3.08 9.16 9.90", "O 8.23 9.19 9.89", "O 3.50 3.92 9.70", "O 2.75 6.48 9.45", "O 7.83 6.52 9.42", "O 8.17 1.28 9.32", "O 3.00 1.27 9.31", "O 0.97 3.69 9.09", "O 5.79 9.05 9.03", "O 0.69 8.93 9.02", "O 6.17 3.52 8.92", "Zr 4.34 7.60 8.55", "Zr 9.66 2.50 8.54", "Zr 9.47 7.60 8.52", "Zr 4.48 2.44 8.41", "Zr 2.08 10.21 8.15", "Zr 7.24 10.24 8.14", "Zr 2.15 4.98 8.13", "Zr 7.20 4.97 8.09"]}, "second_search": {"method": "A random sample of series was searched again, twice as hard and from another seed, with the same DFT. The rest of this record is the first search's.", "lowest_structure_in_r²SCAN+rVV10": "The added atoms lie on the surface, and break none of its back bonds.", "mean_energy_of O(surface) + H₂S(g) → S(surface) + H₂O(g), eV": {"r²SCAN+rVV10": -0.37, "RPBE": -0.08, "rev-vdW-DF2": -0.26}, "rise_of_the_vacuum_level_eV": {"r²SCAN+rVV10": 0.11, "RPBE": 0.12, "rev-vdW-DF2": 0.1}}, "run_times": ["r²SCAN+rVV10 relaxation of the starting surface in our DFT code, with other functionals' single points, 2 runs (96 atoms): 742 to 1,550 s each on 16 vCPUs (Intel Xeon).", "r²SCAN+rVV10 relaxations of a gas in our DFT code, with other functionals' single points, 4 runs (2 to 3 atoms): 143 to 800 s each on 8 vCPUs (AMD EPYC).", "relaxations with the treatment undone, on the learned potential PET-MAD-S (1.6): 259 s on 16 vCPUs (AMD EPYC).", "HSE06 single points in our DFT code, from r²SCAN+rVV10's states (96 atoms): 938 s on 32 vCPUs (Intel Xeon).", "basin hopping on the learned potentials PET-MAD-XS and PET-MAD-S (1.6), 6 runs (96 atoms): 834 to 2,361 s each on 16 vCPUs (AMD EPYC, Intel Xeon).", "r²SCAN+rVV10 relaxations of a coverage's candidates in our DFT code, with other functionals' single points, 2 runs (96 atoms): 1,183 to 1,320 s each on 16 vCPUs (AMD EPYC).", "relaxations with a learned potential, and not DFT (96 atoms): 1 s on one shared H100.", "HSE06 single points in our DFT code, from r²SCAN+rVV10's states (96 atoms): 39 s on one H100."]}